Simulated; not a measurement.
{"formula": "Ag2CdSiS4", "space_group": "Pmn2_1", "property": "core-level binding energy in X-ray photoemission", "of": {"line": "Cd 3d5/2"}, "method": {"name": "HSE06 without the valence electrons' spin–orbit coupling, with a core electron taken out of one atom in a supercell of 32 atoms, and the valence electrons relaxed (ΔSCF)", "program": "dft", "known_error": "In our tests without moments, this calculation in HSE06 put 15 measured lines of elements past Ti too low by 0.4 to 2.8 eV, so only differences between one element's crystals should be set against measurements."}, "notes": ["The hole leaves the supercell charged. The DFT code adds 0.40 eV for its periodic images, with the electrons' permittivity of 5.6 to 6.0 that it gives in r²SCAN.", "Counted from the valence band's top, an energy tells as much of that top as of the atom's charge, and a spectrum that is counted from the Fermi level would lie higher.", "The energies are the calculation's own, with no measured line to set their scale. In the supercell, the DFT code's search for a lower state of the electrons was off. Satellites, vibrations and surfaces are left out.", "The remaining notes are on the crystal's structure and ground state.", "r²SCAN puts Cu's and Ag's filled d levels too high, so such a compound's gap is typically 0.6 to 1.1 eV too narrow, and can close."], "structure": {"cell": {"a": 7.649, "b": 7.043, "c": 6.607}, "sites": [["Ag", "4b", 0.2397, 0.1732, 0], ["Cd", "2a", 0, 0.3631, 0.4813], ["Si", "2a", 0, 0.6766, 0.9833], ["S", "2a", 0, 0.3945, 0.8677], ["S", "2a", 0, 0.6814, 0.3056], ["S", "4b", 0.2263, 0.828, 0.8799]], "relaxed_in": "r²SCAN", "starting_structure": "a calculated one from the Materials Cloud three-dimensional crystals database, as copied in the data set Massive Atomic Diversity"}, "values": {"binding_energy_from_the_valence_band_top_eV": 402.2, "counted_from": "the valence band's top"}, "ground_state": {"method": "r²SCAN", "program": "dft", "energy_above_hull_meV_per_atom": 0, "magnetic_order": "none"}, "notes_on_the_results": {"notes": ["The same calculation in plain r²SCAN gives 404.92 eV. Part of that difference is the core's own, and alike in all of the element's crystals."]}, "run_times": {"this_property": ["HSE06 single point (16 atoms, 32 k-points): 35 s on 16 vCPUs (AMD EPYC).", "r²SCAN DFPT permittivity and Born charges with their ground state (16 atoms, 54 k-points, 54-point k-mesh for the density and further k-points of its own for the field's response): 47 s on 16 vCPUs (AMD EPYC).", "pydefect, image-charge correction: 2 s on 4 vCPUs (AMD EPYC).", "HSE06 ΔSCF core-level binding energy from a ground state and a spin-polarised core-hole run (32 atoms, 16 k-points): 12 min on 32 vCPUs (AMD EPYC).", "r²SCAN single point (16 atoms, 32 k-points): 10 s on 4 vCPUs (AMD EPYC).", "r²SCAN ΔSCF core-level binding energy from a ground state and a spin-polarised core-hole run (32 atoms, 16 k-points): 46 s on 16 vCPUs (AMD EPYC).", "Together these used 7.2 vCPU-hours."]}}